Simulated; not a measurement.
{"formula": "Ta4NiP", "space_group": "I422", "property": "optical response and colour of a metal", "method": {"name": "r²SCAN", "program": "dft", "known_error": "In our tests on 21 metals, its reflectance near 633 nm missed the measured one by 4 percentage points in the median, but by 19 to 28 in copper, TiN and AuAl₂, and in an earlier test by 38 in VN."}, "notes": ["The spectrum is that of independent particles, without local fields or spin–orbit coupling. The free electrons' damping isn't calculated, but taken as 0.1 eV. The transitions between bands are smeared by 0.1 eV, and their lifetimes, which would smooth peaks and dips, are left out.", "A reflectance is a flat surface's at normal incidence, and the colour is that of its mirror reflection in daylight. They and ε are means over polarisations. The film is free-standing and has that mean ε, and the sunlight is AM1.5G. The sphere is far smaller than the wavelength, and a value for a range is a mean over photon energy. The dip is the lowest clear local minimum from 390 to 750 nm, and its place is only rough.", "The lowest plasmon is taken as the first energy at which ε₁ rises through zero with an ε₂ under 2, or under 5 if that zero is sharp. The strongest peak of energy loss can lie far higher. Over 8 eV ε₁ often grazes zero, so the plasmon can be many eV wide, and another zero could have counted. Its energy hasn't been tested against measurement."], "caution": "The crystal's structure or ground state is in some doubt; see the notes after the results.", "values": {"unscreened_plasma_energy_of_free_electrons_eV": 3.32, "least_unscreened_plasma_energy_over_polarisations_eV": 2.65, "polarisation_of_plasmon_and_onset": "along c", "lowest_plasmon_eV": 21.45, "interband_onset_eV": null, "reflectance_percent": {"450 nm": 51, "550 nm": 49, "633 nm": 51, "650 nm": 52}, "permittivity_at_633_nm": {"ε1": 3.6, "ε2": 20}, "dip_in_reflectance": {"wavelength_nm": 570, "reflectance_percent": 49}, "interband_ε2": {"0.5 eV": 37, "0.75 eV": 46, "1 eV": 40, "1.25 eV": 38, "1.5 eV": 32, "2 eV": 20, "3 eV": 19, "5 eV": 12}, "colour_CIELAB": {"L*": 76, "a*": 1, "b*": -1, "C*": 2}, "sunlight_absorbed_by_an_opaque_piece_percent": 44, "daylight_through_a_10_nm_film_percent": 22, "width_of_hyperbolic_range_eV": 0.0, "absorption_of_a_small_sphere_in_water_um2_per_um3": {"400 to 700 nm": 11, "700 to 1350 nm": 4.2}, "mean_interband_ε2_from_800_to_2500_nm": 40}, "structure": {"cell": {"a": 6.124, "c": 4.927}, "sites": [["Ta", "8j", 0.1604, 0.6604, 0.25], ["Ni", "2a", 0, 0, 0], ["P", "2b", 0, 0, 0.5]], "relaxed_in": "r²SCAN", "starting_structure": "a guess, made by putting other elements into another crystal's structure, and relaxing or resizing it with learned potentials"}, "ground_state": {"method": "r²SCAN", "program": "dft", "energy_above_hull_meV_per_atom": 9, "magnetic_order": "none"}, "notes_on_the_results": {"notes": ["The free electrons' plasma energy is 3.32 eV (2.6 across c and 4.4 along c). The plasmon is given for light polarised along c, where the crystal conducts best. That polarisation's ε₁ first rises through zero at 0.88 eV, but with an ε₂ of 38 that is too damped to count as a plasmon. The lowest zero that is sharp, or has little loss, is the plasmon at 21.45 eV.", "Up to 8 eV, the mean ε₂ of the transitions between bands has a local peak of 48 at 0.8 eV. For light polarised along c, the ε₂ of the transitions between bands is already over 1 at 0.3 eV, the lowest energy that is looked at, so no onset is given. A clear window, in which it stays under 1 just above the plasmon, is looked for only where the plasmon lies under 5 eV.", "The absorption of a small sphere of it in water has no strong, clear peak between 0.5 and 5 eV, but rises to 39 μm² per μm³ by 5 eV. The sphere's plasmon needs ε₁ near −3.5 and a small ε₂.", "From 0.38 eV to 0.87 eV, ε₁ is negative for one polarisation and positive for another, and that is the widest of several such stretches. But to count as hyperbolic it has to be larger in size than ε₂ in both, and no such range is 0.05 eV wide. Within that stretch it comes nearest at 0.49 eV, where ε is 25 + 42i across c and −32 + 55i along c.", "The remaining notes are on the crystal's structure and ground state.", "The crystal lies 9 meV per atom above another structure of this formula, one from our own calculations in space group P4/nbm."]}, "run_times": {"this_property": ["r²SCAN single point with independent-particle optics (6 atoms, 9×9×9 k-mesh, 93 bands, k·p interpolation between the k-points): 70 s on 4 vCPUs (AMD EPYC)."]}}